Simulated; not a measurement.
{"formula": "Li2Ga2Se3S", "space_group": "C2", "property": "refractive index and optical absorption", "method": {"name": "r²SCAN by independent particles, moved to HSE06's gap, without excitons, local fields, phonons or spin–orbit coupling", "program": "dft", "known_error": "In our tests on 54 crystals with direct gaps over 1.2 eV, it missed the refractive index measured below the gap by 3% on average, while Abbe numbers were about a quarter too high, and absorption near the edge was often only half the measured."}, "notes": ["The onsets share the error of HSE06's gap. In our tests on 150 semiconductors to which it gave 1 to 4 eV, HSE06 missed the measured gap by 0.3 eV on average, and was up to about 1 eV too narrow in ionic ones.", "The remaining notes are on the crystal's structure and ground state.", "The gap in r²SCAN is typically 20 to 30% too narrow, by our tests."], "caution": "Some of these results are doubtful; see the notes after them.", "values": {"refractive_index_at_long_wavelengths": 2.28, "electronic_permittivity": 5.21, "refractive_index_at_589_nm": 2.4, "refractive_index_at_589_nm_by_polarisation": {"along b": 2.39, "at 26° from c": 2.39, "at 53° from a": 2.42}, "birefringence_at_long_wavelengths": 0.027, "birefringence_at_589_nm": 0.037, "abbe_number": 15, "onset_of_direct_absorption_at_1_per_μm_eV": 3.48, "onset_above_band_gap_eV": 0.09, "onset_of_direct_absorption_at_10_per_μm_eV": 4.03, "direct_absorption_at_589_nm_per_μm": 0, "efficiency_of_an_ideal_solar_cell_0.5_μm_thick_by_direct_absorption_percent": 1.4}, "structure": {"cell": {"a": 12.082, "b": 5.83, "c": 5.766, "beta": 117.82}, "sites": [["Li", "4c", 0.1182, 0, 0.8566], ["Ga", "4c", 0.1234, 0.5169, 0.3788], ["Se", "2a", 0, 0.283, 0], ["Se", "4c", 0.2501, 0.2641, 0.7355], ["S", "2b", 0, 0.7338, 0.5]], "relaxed_in": "r²SCAN", "starting_structure": "a calculated one from the Open Quantum Materials Database"}, "ground_state": {"method": "r²SCAN", "program": "dft", "energy_above_hull_meV_per_atom": 3, "magnetic_order": "none"}, "notes_on_the_results": {"notes": ["Every transition is moved up by 0.50 eV, which makes the least direct gap 3.39 eV, as in HSE06. That is also its band gap.", "The transition across r²SCAN's least direct gap, at Γ, is allowed: its Kane energy 2|p|²/m is 3.38 eV, as a mean over polarisations.", "Some polarisation reaches 1 per μm at 3.41 eV, and at 3.62 eV all of them do, a spread of 0.21 eV. The first polarisation lies at 15° from a and the last along b, 90° apart.", "Up to 10 eV, the mean ε₂, smoothed by 0.1 eV, has peaks of 5.7 at 4.5 eV and 8.3 at 6.3 eV.", "Spin–orbit coupling, which is left out, narrows the band gap by 0.06 eV, and may move the onsets by as much."]}, "run_times": {"this_property": ["HSE06 single point with band energies (8 atoms, 60 k-points, bands at 4 k-points): 23 s on 16 vCPUs (Intel Xeon).", "r²SCAN single point with independent-particle optics (8 atoms, 96 k-points, 48-point k-mesh for the optics, 78 bands, k·p interpolation between the k-points): 32 s on 4 vCPUs (Intel Xeon).", "r²SCAN single point with independent-particle optics (8 atoms, 96 k-points, 1 k-point for the optics, 16 empty bands): 15 s on 4 vCPUs (Intel Xeon).", "Together these used 9.3 vCPU-minutes."]}}